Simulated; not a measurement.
{"formula": "RbCuCrCl6", "space_group": "C2", "property": "relaxed structure and formation energy", "method": {"name": "r²SCAN+U+rVV10 (U = 1 eV on Cr)", "program": "dft", "known_error": "On oxides and halides with a U in our tests, it missed measured formation enthalpies by 0.03 eV per atom and volumes by 2% on average. Its competing phases and elements may have used any of our builds. Put on one zero, their energies agreed within 0.13 meV per atom in nine of ten, but about one magnetic run in fifty ended in another state."}, "notes": ["A learned potential took the relaxation's first steps, and DFT finished it. No distortion of lower symmetry was looked for, except any that an order of spins or orbitals brings, so the crystal may be unstable against one.", "The hull is built from a list of measured and predicted phases of these elements, in the same method. Most of those were relaxed by a learned potential and then loosely by DFT, which in a few left the potential's cell as it was.", "The energies of the metals with a U, and of O₂, F₂ and Cl₂, each have a shift that is fitted to measured formation enthalpies.", "A label such as Cl1 counts that element's sites, in the structure's order.", "The formation energy is relative to bcc Rb, fcc Cu, Cr's fitted energy and Cl₂'s fitted energy.", "Our list of phases has no other structure of this formula, so none was compared.", "r²SCAN binds monovalent Cu in halides too weakly against divalent Cu and the metal, by 0.3 to 0.5 eV for each Cu atom in our tests against measurement. So it makes the real CuCl, CuBr and CuI unstable, and halides with less Cu too stable.", "Its gap is called direct or indirect in the zone of the magnetic cell, which is twice as large as the crystal's primitive cell and folds its bands.", "r²SCAN+U+rVV10 can choose the wrong magnetic order, or give one to a crystal that really has none."], "caution": "Some of these results are doubtful; see the notes after them.", "values": {"formation_energy_eV_per_atom": -1.36, "energy_above_hull_meV_per_atom": 52, "band_gap_eV": 0.93, "gap_is_direct": true, "least_direct_gap_eV": 0.93, "density_g_per_cm3": 2.85, "volume_Å3_per_atom": 26.81, "magnetic_order": "antiferromagnetic", "kind_of_order_is_decided_in_this_method": true, "net_moment_μB_per_formula_unit": 0.0, "dimensions_of_bonding": 3, "is_polar": true, "nearest_neighbours_Å": {"Cu–Cl": 2.3, "Cr–Cl": 2.31, "Rb–Cl": 3.22}, "neighbours": {"Rb": "6 Cl (4 at 3.22 and 2 at 3.24 Å)", "Cu": "6 Cl (2 at 2.30, 2 at 2.31 and 2 at 2.71 Å) [CuCl₆ octahedron, uneven bonds, angles 80 to 97°]", "Cr": "6 Cl (2 at 2.31, 2 at 2.37 and 2 at 2.38 Å) [CrCl₆ octahedron, angles 82 to 100°]", "Cl1": "1 Cu at 2.30 Å, 1 Cr at 2.38 Å (Cu–Cl–Cr 97°) and 1 Rb at 3.22 Å", "Cl2": "1 Cr at 2.31 Å, 1 Cu at 2.71 Å (Cr–Cl–Cu 92°) and 1 Rb at 3.24 Å", "Cl3": "1 Cu at 2.31 Å, 1 Cr at 2.37 Å (Cu–Cl–Cr 101°) and 1 Rb at 3.22 Å"}, "shortest_distances_of_other_pairs_Å": {"Cu–Cr": 3.5}, "lowest_mixture_of_other_formulas": [{"formula": "Rb3Cr2Cl9", "space_group": "P6_3/mmc", "share_of_atoms": 0.518, "formation_energy_eV_per_atom": -1.846, "structure_is_by_analogy": true}, {"formula": "CuCl2", "space_group": "C2/m", "share_of_atoms": 0.333, "formation_energy_eV_per_atom": -0.73, "structure_is_from": "the Materials Project"}, {"formula": "CrCl3", "space_group": "R-3", "share_of_atoms": 0.148, "formation_energy_eV_per_atom": -1.428, "structure_is_from": "the Materials Project"}], "energy_above_that_mixture_meV_per_atom": 52}, "structure": {"cell": {"a": 6.395, "b": 10.376, "c": 7.282, "beta": 92.93}, "sites": [["Rb", "2a", 0, 0, 0], ["Cu", "2b", 0, 0.6885, 0.5], ["Cr", "2b", 0, 0.3515, 0.5], ["Cl", "4c", 0.127, 0.525, 0.6884], ["Cl", "4c", 0.1605, 0.2078, 0.7054], ["Cl", "4c", 0.1898, 0.8433, 0.6651]], "relaxed_in": "r²SCAN+U+rVV10 (U = 1 eV on Cr)", "before_relaxation": {"source": "a calculated one from the Alexandria database", "space_group": "P312", "cell": {"a": 6.297, "c": 7.392}, "sites": [["Rb", "1a", 0, 0, 0], ["Cu", "1d", "1/3", "2/3", 0.5], ["Cr", "1f", "2/3", "1/3", 0.5], ["Cl", "6l", 0.3769, 0.013, 0.6824]]}}, "notes_on_the_results": {"notes": ["The crystal's relaxation began in space group P312 with 9 atoms in the primitive cell, and didn't keep that symmetry.", "Through its 6 Cl, Cu shares edges with 3 Cr. Through its 6 Cl, Cr shares edges with 3 Cu. That count leaves out Rb.", "Occupations of the d shells' natural orbitals, out of 1 for each spin, with U = 1 eV on Cr: Cr, majority 0.98 × 3, 0.37, 0.36 and minority 0.26, 0.25, 0.09, 0.08 × 2.", "The crystal has moments on Cu, which has no U, and in our tests on such compounds the gap in r²SCAN+U+rVV10 was typically a third of HSE06's."]}, "run_times": {"relaxation_and_ground_state": ["The learned potential PET-OMat, first guess at the structure, which DFT may not use (9 atoms): 10 s on 4 vCPUs (Intel Xeon).", "r²SCAN+U+rVV10 single point, 11 runs (9 atoms): from 17 s (72 k-points, light settings) to 56 s (4×4×4 k-mesh, spin-polarised) on 4 vCPUs (Intel Xeon), summing to 6.2 min.", "r²SCAN+U+rVV10 single point, 20 runs (spin-polarised): from 5 s (9 atoms, 108 k-points, light settings) to 45 s (36 atoms, 24 k-points, light settings) on 16 vCPUs, summing to 4.3 min.", "r²SCAN+U+rVV10 search for the lowest filling of the orbitals (9 atoms, 12 k-points, spin-polarised, light settings): 44 s on 4 vCPUs (Intel Xeon).", "r²SCAN+U+rVV10 relaxation, 5 runs (spin-polarised): from 8 s (9 atoms, 72 k-points, 5 steps) to 39 s (9 atoms, 81 k-points, 7 steps) on 16 vCPUs, summing to 1.9 min.", "r²SCAN+U+rVV10 single point with band energies, 2 runs (18 atoms, 96 k-points, spin-polarised): 77 s (bands at 70 k-points) and 1.9 min (bands at 105 k-points) on 16 vCPUs (Intel Xeon).", "Together these used 3.0 vCPU-hours."]}}